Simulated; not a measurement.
{"formula": "MnP3", "space_group": "Pnma", "property": "relaxed structure and formation energy", "method": {"name": "r²SCAN", "program": "dft", "known_error": "On magnetic metals in our tests, it missed measured formation enthalpies by 0.08 eV per atom and volumes by 2% on average. Its competing phases and elements may have used any of our builds. Put on one zero, their energies agreed within 0.13 meV per atom in nine of ten, but about one magnetic run in fifty ended in another state."}, "notes": ["A learned potential took the relaxation's first steps, and DFT finished it. No distortion of lower symmetry was looked for, except any that an order of spins or orbitals brings, so the crystal may be unstable against one.", "The hull is built from a list of measured and predicted phases of these elements, in the same method. Most of those were relaxed by a learned potential and then loosely by DFT, which in a few left the potential's cell as it was.", "In our tests the cohesive energies of 22 transition metals missed by 0.4 eV per atom on average, and a compound carries its elements' errors in proportion.", "The states at the Fermi level are averaged over about 0.1 eV.", "A label such as P1 counts that element's sites, in the structure's order.", "The formation energy is relative to antiferromagnetic δ-Mn (lower in r²SCAN than its usual form) and black P (measured enthalpies usually start from red P or else from white P, which lies higher).", "r²SCAN can give a metal moments that are too large, or that the real one lacks, and can choose the wrong order."], "caution": "Some of these results are doubtful; see the notes after them.", "values": {"formation_energy_eV_per_atom": -0.348, "energy_above_hull_meV_per_atom": 34, "cohesive_energy_eV_per_atom": 3.69, "band_gap_eV": 0.0, "states_at_fermi_level_per_eV_per_atom": 0.4, "unenhanced_sommerfeld_coefficient_mJ_per_K2_per_mol_of_atoms": 0.95, "density_g_per_cm3": 4.18, "volume_Å3_per_atom": 14.7, "magnetic_order": "antiferromagnetic", "kind_of_order_is_decided_in_this_method": true, "net_moment_μB_per_formula_unit": 0.0, "dimensions_of_bonding": 3, "is_polar": false, "nearest_neighbours_Å": {"P–P": 2.22, "Mn–P": 2.24}, "neighbours": {"Mn": "6 P at 2.24 to 2.36 Å [MnP₆ octahedron, angles 86 to 95°]", "P1": "3 P (1 at 2.22 and 2 at 2.23 Å) and 1 Mn at 2.24 Å", "P2": "1 P at 2.22 Å and 3 Mn (1 at 2.32 and 2 at 2.36 Å)", "P3": "2 P at 2.22 Å and 2 Mn at 2.27 Å"}, "shortest_distances_of_other_pairs_Å": {"Mn–Mn": 3.23}, "lowest_mixture_of_other_formulas": [{"formula": "MnP4", "space_group": "P-1", "share_of_atoms": 0.833, "formation_energy_eV_per_atom": -0.347, "structure_is_from": "the Materials Project"}, {"formula": "MnP", "space_group": "Pnma", "share_of_atoms": 0.167, "formation_energy_eV_per_atom": -0.558, "structure_is_from": "the Materials Project"}], "energy_above_that_mixture_meV_per_atom": 34}, "measured": ["Measured on MnP3 (phase not stated): formation enthalpy -174.1 kJ/mol, or -0.4511 eV/atom (298 K, relative to white phosphorus).", "Measured on MnP3 (phase not stated): formation enthalpy -51 kcal/mol (298 K).", "Measured on MnP3 (phase not stated): formation enthalpy -51 kcal/mol, or -0.553 eV/atom (298 K)."], "structure": {"cell": {"a": 14.924, "b": 3.228, "c": 4.881}, "sites": [["Mn", "4c", 0.1516, 0.25, 0.1592], ["P", "4c", 0.0145, 0.25, 0.348], ["P", "4c", 0.2946, 0.25, 0.9728], ["P", "4c", 0.3799, 0.25, 0.3457]], "relaxed_in": "r²SCAN", "before_relaxation": {"source": "a guess, made by putting other elements into another crystal's structure, and relaxing or resizing it with learned potentials", "space_group": "Pnma", "cell": {"a": 14.838, "b": 3.011, "c": 4.953}, "sites": [["Mn", "4c", 0.152, 0.25, 0.1629], ["P", "4c", 0.016, 0.25, 0.3478], ["P", "4c", 0.2929, 0.25, 0.9818], ["P", "4c", 0.3816, 0.25, 0.3446]]}}, "notes_on_the_results": {"notes": ["Through its 6 P, Mn shares edges with 2 Mn, and corners with 4 Mn (Mn–P–Mn 124°).", "Learned potentials relaxed some other structures of this formula and put them higher, and DFT didn't calculate them, so one may still be lower."]}, "run_times": {"relaxation_and_ground_state": ["The learned potential PET-OMat, first guess at the structure, which DFT may not use (16 atoms): 12 s on 4 vCPUs (AMD EPYC).", "r²SCAN single point, 4 runs (16 atoms): from 8 s (48 k-points, light settings) to 16 s (48 k-points, spin-polarised) on 4 vCPUs (AMD EPYC), summing to 51 s.", "r²SCAN single point, 15 runs (spin-polarised): from 8 s (16 atoms, 144 k-points, light settings) to 20 s (16 atoms, 390 k-points) on 16 vCPUs, summing to 3.2 min.", "r²SCAN relaxation, 4 runs (16 atoms, spin-polarised): from 21 s (168 k-points, 7 steps) to 30 s (144 k-points, 8 steps) on 16 vCPUs (AMD EPYC), summing to 1.7 min.", "r²SCAN single point with band energies (16 atoms, 390 k-points, bands at 266 k-points, spin-polarised): 36 s on 16 vCPUs (AMD EPYC).", "Together these used 93 vCPU-minutes."]}}